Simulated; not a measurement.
{"formula": "Sc3IrO", "space_group": "Cmcm", "property": "relaxed structure and formation energy", "method": {"name": "r²SCAN", "program": "dft", "known_error": "On compounds other than oxides and halides in our tests, it missed measured formation enthalpies by 0.06 eV per atom and volumes by 1.6% on average. Its competing phases and elements may have used one too. Put on one zero, their energies agreed within 0.13 meV per atom in nine of ten, but about one magnetic run in fifty ended in another state."}, "notes": ["A learned potential took the relaxation's first steps, and DFT finished it. No distortion of lower symmetry was looked for, except any that an order of spins or orbitals brings, so the crystal may be unstable against one.", "The values with spin–orbit coupling rest on a further run, with no atom moved. All the others leave it out.", "The hull is built from a list of measured and predicted phases of these elements, in the same method. Most of those were relaxed by a learned potential and then loosely by DFT, which in a few left the potential's cell as it was.", "In our tests the cohesive energies of 22 transition metals missed by 0.4 eV per atom on average, and a compound carries its elements' errors in proportion.", "The states at the Fermi level are averaged over about 0.1 eV.", "A label such as Sc1 counts that element's sites, in the structure's order.", "The formation energy is relative to hcp Sc (ferromagnetic in r²SCAN, unlike the real metal; the moments lower it by about 40 meV per atom), fcc Ir and O₂ molecules."], "structure": {"cell": {"a": 3.294, "b": 11.535, "c": 8.476}, "sites": [["Sc", "4c", 0, 0.0531, 0.25], ["Sc", "8f", 0, 0.3665, 0.0598], ["Ir", "4c", 0, 0.74, 0.25], ["O", "4a", 0, 0, 0]], "relaxed_in": "r²SCAN", "before_relaxation": {"source": "a calculated one from the Alexandria database", "space_group": "Cmcm", "cell": {"a": 3.346, "b": 11.537, "c": 8.496}, "sites": [["Sc", "4c", 0, 0.0539, 0.25], ["Sc", "8f", 0, 0.3659, 0.0593], ["Ir", "4c", 0, 0.7413, 0.25], ["O", "4a", 0, 0, 0]]}}, "values": {"formation_energy_eV_per_atom": -1.779, "energy_above_hull_meV_per_atom": 40, "cohesive_energy_eV_per_atom": 6.19, "band_gap_eV": 0.0, "states_at_fermi_level_per_eV_per_atom": 0.68, "unenhanced_sommerfeld_coefficient_mJ_per_K2_per_mol_of_atoms": 1.6, "density_g_per_cm3": 7.07, "volume_Å3_per_atom": 16.11, "magnetic_order": "none", "formation_energy_with_spin_orbit_eV_per_atom": -1.778, "band_gap_with_spin_orbit_eV": 0.0, "states_at_fermi_level_with_spin_orbit_per_eV_per_atom": 0.65, "dimensions_of_bonding": 3, "is_polar": false, "nearest_neighbours_Å": {"Sc–O": 2.21, "Sc–Ir": 2.71}, "neighbours": {"Sc1": "2 O at 2.21 Å (148° apart), 2 Ir at 2.71 Å and 10 Sc (4 at 3.15, 4 at 3.24 and 2 at 3.29 Å)", "Sc2": "2 O at 2.31 Å (91° apart), 3 Ir (2 at 2.73 and 1 at 2.90 Å) and 10 Sc at 3.15 to 3.31 Å", "Ir": "8 Sc (2 at 2.71, 4 at 2.73 and 2 at 2.90 Å)", "O": "6 Sc (2 at 2.21 and 4 at 2.31 Å) [OSc₆ octahedron]"}, "shortest_distances_of_other_pairs_Å": {"Ir–Ir": 3.29}, "lowest_mixture_of_other_formulas": [{"formula": "Sc11Ir4", "space_group": "Fm-3m", "share_of_atoms": 0.571, "formation_energy_eV_per_atom": -0.746, "structure_is_from": "the Materials Project"}, {"formula": "Sc2O3", "space_group": "Ia-3", "share_of_atoms": 0.333, "formation_energy_eV_per_atom": -3.857, "structure_is_from": "the Materials Project"}, {"formula": "ScIr", "space_group": "Pm-3m", "share_of_atoms": 0.095, "formation_energy_eV_per_atom": -1.122, "structure_is_from": "the Materials Project"}], "energy_above_that_mixture_meV_per_atom": 40}, "notes_on_the_results": {"notes": ["Another structure of this formula, one built by analogy with a form of Sc₃AuO, in space group R-3c, lies 21 meV per atom below the crystal. That structure has a formation energy of −1.801 eV per atom and 16.1 Å³ per atom, and is listed with 10 atoms in its primitive cell. On its own mesh of k-points, that structure's gap is zero in r²SCAN (a full calculation may find another magnetic order, and a gap that differs by about 1 eV).", "The relaxed crystal is itself among the listed phases, one from Alexandria.", "No lower state came from starting with parallel or opposed spins."]}, "run_times": {"relaxation_and_ground_state": ["The learned potential PET-MAD, first guess at the structure, which DFT may not use (10 atoms): 11 s on 4 vCPUs (AMD EPYC).", "r²SCAN single point, 10 runs (10 atoms): from 11 s (81 k-points, spin-polarised) to 49 s (600 k-points) on 4 vCPUs, summing to 4.4 min.", "r²SCAN single point, 2 runs (spin-polarised, light settings): 14 s (20 atoms, 120 k-points) and 14 s (10 atoms, 270 k-points) on 16 vCPUs (AMD EPYC).", "r²SCAN single point (20 atoms, 120 k-points, spin-polarised, light settings): 4 s on one H100 GPU.", "r²SCAN relaxation (10 atoms, 288 k-points, 6 steps): 18 s on 16 vCPUs (AMD EPYC).", "r²SCAN single point with band energies (10 atoms, 288 k-points, bands at 238 k-points): 12 s on 16 vCPUs (Intel Xeon).", "r²SCAN single point with density of states (10 atoms, 108 k-points, 864-point k-mesh for the density of states): 16 s on 4 vCPUs (Intel Xeon 6975P-C).", "r²SCAN+SOC single point with density of states (10 atoms, 108 k-points, 864-point k-mesh for the density of states): 25 s on 16 vCPUs (AMD EPYC).", "Together these used 41 vCPU-minutes and 4 s of an H100."]}}